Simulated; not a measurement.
{"formula": "Rb3As2Br6Cl3", "space_group": "P-3m1", "property": "refractive index and optical absorption", "method": {"name": "r²SCAN+rVV10 by independent particles, moved to HSE06's gap, without excitons, local fields, phonons or spin–orbit coupling", "program": "dft", "known_error": "In our tests on 54 crystals with direct gaps over 1.2 eV, it missed the refractive index measured below the gap by 3% on average, while Abbe numbers were about a quarter too high, and absorption near the edge was often only half the measured."}, "notes": ["The onsets share the error of HSE06's gap. In our tests on 150 semiconductors to which it gave 1 to 4 eV, HSE06 missed the measured gap by 0.3 eV on average, and was up to about 1 eV too narrow in ionic ones.", "The remaining notes are on the crystal's structure and ground state.", "The gap of a halide in r²SCAN+rVV10 is typically 25 to 35% too narrow, by our tests."], "values": {"refractive_index_at_long_wavelengths": 2.17, "electronic_permittivity": 4.69, "refractive_index_at_589_nm": 2.36, "refractive_index_at_589_nm_by_polarisation": {"across c": 2.36, "along c": 2.34}, "birefringence_at_long_wavelengths": 0.024, "birefringence_at_589_nm": 0.018, "abbe_number": null, "onset_of_direct_absorption_at_1_per_μm_eV": 2.67, "onset_above_band_gap_eV": 0.06, "onset_of_direct_absorption_at_10_per_μm_eV": 3.03, "direct_absorption_at_589_nm_per_μm": 0, "efficiency_of_an_ideal_solar_cell_0.5_μm_thick_by_direct_absorption_percent": 8.9}, "structure": {"cell": {"a": 7.38, "c": 9.046}, "sites": [["Rb", "1a", 0, 0, 0], ["Rb", "2d", "1/3", "2/3", 0.3087], ["As", "2d", "1/3", "2/3", 0.8184], ["Br", "6i", 0.1696, 0.8304, 0.6696], ["Cl", "3e", 0.5, 0, 0]], "relaxed_in": "r²SCAN+rVV10", "starting_structure": "a calculated one, made by putting other elements into a structure from the Materials Project or the Crystallography Open Database and relaxing it with the learned potential PET-OMat"}, "ground_state": {"method": "r²SCAN+rVV10", "program": "dft", "energy_above_hull_meV_per_atom": 2, "magnetic_order": "none"}, "notes_on_the_results": {"notes": ["Every transition is moved up by 0.48 eV, which makes the least direct gap 2.62 eV, as in HSE06. That is also its band gap, to within 0.02 eV.", "The transition across r²SCAN+rVV10's least direct gap, at Γ, is allowed: its Kane energy 2|p|²/m is 2.04 eV, as a mean over polarisations (0.00 across c and 6.1 along c).", "Some polarisation reaches 1 per μm at 2.63 eV, and at 2.96 eV all of them do, a spread of 0.34 eV. By axis, it is first reached at 2.96 eV across c and 2.63 eV along c.", "Up to 10 eV, the mean ε₂, smoothed by 0.1 eV, has peaks of 7.1 at 4.0 eV, 5.5 at 5.3 eV, 1.3 at 7.2 eV and 5.3 at 9.2 eV.", "The mean index rises by 0.2192 from 656 to 486 nm, for an Abbe number of 6.2, which doesn't count, since the crystal absorbs at or near those wavelengths.", "Sunlight (AM1.5G) offers 4.9 mA/cm² above the band gap of 2.61 eV, of which a film 500 nm thick on a mirror, with no reflection at its front, absorbs 4.2. With only the radiative loss of a perfect absorber with that gap, a film's efficiency would be 8.9%."]}, "run_times": {"this_property": ["HSE06 single point with band energies (14 atoms, 18 k-points, bands at 4 k-points): 16 s on 16 vCPUs (AMD EPYC).", "r²SCAN+rVV10 single point with independent-particle optics (14 atoms, 36 k-points, 135 bands, k·p interpolation between the k-points): 86 s on 4 vCPUs (Intel Xeon).", "r²SCAN+rVV10 single point with independent-particle optics (14 atoms, 36 k-points, 1 k-point for the optics, 27 empty bands): 42 s on 4 vCPUs (Intel Xeon).", "Together these used 13 vCPU-minutes."]}}